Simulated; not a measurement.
{"material": "A free film of α (corundum, R-3c) Al2O3 with (10-10) faces, 8 layers of cations thick, in a 2×1 cell, at its crystal's own lattice, bare, doped with 1 × (1 Y for Al) in the cell", "series": ["A free film of Al2O3, 8 layers of cations thick, with 8 in each, at its crystal's own lattice, doped with 1 × (1 Y for Al) in the cell. What changes is the phase and its face.", "A free film of α (corundum, R-3c) Al2O3 with (10-10) faces, 8 layers of cations thick, in a 2×1 cell, at its crystal's own lattice, bare, doped with 1 × (a dopant's neutral group) in the cell. What changes is the dopant."], "method": "Plane-wave PAW DFT in VASP 6.6.1, with static nuclei and a 600 eV cutoff, on a neutral periodic film of Al63YO96 with 14 Å of vacuum and a dipole correction. It was cut from the crystal's r²SCAN+rVV10 structure (indexed on a cell of 4.750, 4.750 and 12.963 Å at 90.0°, 90.0° and 120.0°), with a face of 9.499 × 12.963 Å at 90.0°. Energies are on a 1×1 k-mesh that is shifted off Γ. There is no vibrational energy, substrate or electrode. The cell has 64 cation sites, 8 in each layer, so the dopants aren't dilute. At each depth the learned potential PET-MAD, with an electrostatic term of ours, searched their sites and surroundings, from the undoped film's r²SCAN+rVV10 structure. The dopants stay in the named layers of cations, or for an anion beside them, and anything that only balances their charge may lie about a layer further. The middle is only 3 layers under a face's, so it isn't the bulk. It is both central layers, which dopants may share, so the sign of the vacuum's step there can depend on which the search took. r²SCAN+rVV10 relaxed the lowest few, with every atom free and steps from PET-MAD, and the other functionals' values are single points on the lowest that keeps the phase, or failing that the lowest. For the solution energy the undoped film takes up 1 cation of bixbyite Y2O3 and gives off 1 cation of corundum. By our own mark, a doped film keeps its phase if the bonds of the half of its cations that lie furthest from the dopants are, as vectors, within 0.16 Å of the undoped film's on average.", "known_errors": ["r²SCAN+rVV10's segregation energies, against 4 estimated from annealed surfaces (Y in ZrO2 and Al2O3, Ca in MgO and Mg in Al2O3): 143% off on average (our mark is 50%), and 3 are too large in size; 4 of 4 have the right sign. This missed our marks. Their trends across dopants, and the solution energies, are unchecked.", "The crystals' ionisation energies in HSE06, one-shot or self-consistent, against 9 from photoemission on oxides and GaN: 7% off on average (our mark is 10%), and 3 are too large in size; the changes between them are 71% off (mark 50%), and 24 of 27 go the right way. This missed our marks.", "A search with twice the effort, from another seed, found a lower form, by over 0.05 eV a cell, in 3 of 35 of the dopants' depths that keep their phase. The largest gain was 1.05 eV a cell, or 70% of their mean solution energy.", "In PBEsol, Quantum ESPRESSO's energies for each area differ from VASP's by 1.1% on average, in 82 of our bare films.", "On average over the 27 of our bare Al2O3 films that had both, one-shot HSE06 differs from self-consistent HSE06 by 0.2% in the energy for each area, +0.06 eV (+0.8%) in the ionisation energy and -0.01 eV (-0.2%) in the gap.", "A dopant's own empty level may be further off. One-shot gaps are wider than self-consistent ones by 10% in TiO2, 32% in CeO2, and within 5% of them in our other compounds that had both.", "A doped film often has several nearly tied forms, and which is lowest can change the vacuum's step by 1 eV, or as much as its whole size."], "thickness_at_the_crystal's_density_nm": 1.1, "segregation_energy_eV_per_Y": {"about": "The film's energy with the dopants there, over that with them in its middle.", "in the top layer": {"r²SCAN+rVV10": -2.087, "r²SCAN": -2.116, "PBEsol": -1.866, "LDA": -1.835, "methods_agree_on_the_sign": "yes"}, "in the second layer": {"r²SCAN+rVV10": -2.754, "r²SCAN": -2.77, "PBEsol": -2.405, "LDA": -2.401, "methods_agree_on_the_sign": "yes"}}, "about_the_sites": "Coordinations are Hoppe's effective ones, with their weighted bond lengths, and charges are Bader's.", "with_the_dopants": {"in the top layer": {"search": "PET-MAD relaxed 174 starts, of which 0 left the phase, and r²SCAN+rVV10 relaxed 1.", "r²SCAN+rVV10_change_in_the_bonds_far_from_them_A": 0.01, "that_change_in_each_layer_from_the_top_A": [0.14, 0.06, 0.04, 0.02, 0.01, 0.01, 0.01, 0.0], "solution_energy_eV_per_Y": {"r²SCAN+rVV10": -0.479, "r²SCAN": -0.436, "PBEsol": -0.375, "LDA": -0.481, "methods_agree_on_the_sign": "yes"}, "change_from_the_undoped_film_in_the_top's_vacuum_over_the_bottom's_eV": {"r²SCAN+rVV10": -0.46, "r²SCAN": -0.47, "PBEsol": -0.44, "LDA": -0.44}, "r²SCAN+rVV10_sites": [{"what": "Y", "depth_under_the_top_layer_A": -0.7, "coordination": 3.5, "bond_A": 2.141, "bader_charge_e": 2.21}]}, "in the second layer": {"search": "PET-MAD relaxed 176 starts, of which 0 left the phase, and r²SCAN+rVV10 relaxed 3. The others ended +0.07 and +0.37 eV from this one.", "r²SCAN+rVV10_change_in_the_bonds_far_from_them_A": 0.03, "that_change_in_each_layer_from_the_top_A": [0.31, 0.31, 0.11, 0.05, 0.03, 0.01, 0.01, 0.01], "solution_energy_eV_per_Y": {"r²SCAN+rVV10": -1.147, "r²SCAN": -1.091, "PBEsol": -0.913, "LDA": -1.048, "methods_agree_on_the_sign": "yes"}, "change_from_the_undoped_film_in_the_top's_vacuum_over_the_bottom's_eV": {"r²SCAN+rVV10": 0.09, "r²SCAN": 0.09, "PBEsol": 0.08, "LDA": 0.09}, "r²SCAN+rVV10_sites": [{"what": "Y", "depth_under_the_top_layer_A": 0.58, "coordination": 6.8, "bond_A": 2.36, "bader_charge_e": 2.28}]}, "in the middle": {"search": "PET-MAD relaxed 174 starts, of which 0 left the phase, and r²SCAN+rVV10 relaxed 3. The others ended +0.15 and +0.18 eV from this one.", "r²SCAN+rVV10_change_in_the_bonds_far_from_them_A": 0.03, "that_change_in_each_layer_from_the_top_A": [0.02, 0.02, 0.04, 0.05, 0.1, 0.09, 0.08, 0.05], "solution_energy_eV_per_Y": {"r²SCAN+rVV10": 1.608, "r²SCAN": 1.68, "PBEsol": 1.492, "LDA": 1.353, "methods_agree_on_the_sign": "yes"}, "change_from_the_undoped_film_in_the_top's_vacuum_over_the_bottom's_eV": {"r²SCAN+rVV10": 0.03, "r²SCAN": 0.03, "PBEsol": 0.03, "LDA": 0.03}, "r²SCAN+rVV10_sites": [{"what": "Y", "depth_under_the_top_layer_A": 5.68, "coordination": 5.7, "bond_A": 2.19, "bader_charge_e": 2.19}]}}, "r²SCAN+rVV10_structure_with_the_dopants_in_the_second_layer": {"cell_A": [[9.499, 0.0, 0.0], [0.0, 12.963, 0.0], [0.0, 0.0, 25.9]], "fractional_positions": {"O": "0.0234 0.7684 0.7295; 0.5357 0.5519 0.7149; 0.5210 0.2931 0.7134; 0.8618 0.1222 0.6895; 0.3206 0.7323 0.6881; 0.1374 0.5601 0.6878; 0.3758 0.0751 0.6850; 0.1924 0.2371 0.6850; 0.8307 0.4218 0.6812; 0.6792 0.9300 0.6775; 0.1893 0.9193 0.6771; 0.3192 0.4129 0.6722; 0.5902 0.7358 0.6370; 0.9050 0.9066 0.6359; 0.6104 0.0982 0.6347; 0.9009 0.5826 0.6328; 0.0901 0.7558 0.6324; 0.5917 0.4153 0.6315; 0.0858 0.0834 0.6281; 0.4162 0.9144 0.6268; 0.4118 0.5852 0.6260; 0.0921 0.4148 0.6244; 0.9396 0.2509 0.6228; 0.4131 0.2482 0.6217; 0.1774 0.9153 0.5802; 0.8470 0.7524 0.5800; 0.6661 0.9092 0.5778; 0.3264 0.4158 0.5763; 0.3527 0.7532 0.5763; 0.8347 0.0797 0.5757; 0.8265 0.4175 0.5752; 0.1671 0.5866 0.5751; 0.6483 0.2506 0.5748; 0.3338 0.0799 0.5728; 0.1559 0.2506 0.5719; 0.6698 0.5801 0.5716; 0.0735 0.7505 0.5298; 0.5757 0.7479 0.5277; 0.9243 0.2479 0.5252; 0.4260 0.2496 0.5251; 0.5983 0.0817 0.5238; 0.9019 0.5868 0.5235; 0.1010 0.0825 0.5217; 0.3997 0.5836 0.5211; 0.9197 0.9160 0.5201; 0.0782 0.4159 0.5169; 0.5763 0.4174 0.5161; 0.4203 0.9168 0.5149; 0.8269 0.0823 0.4780; 0.1712 0.5835 0.4773; 0.6737 0.5840 0.4734; 0.3272 0.0835 0.4732; 0.1459 0.9155 0.4725; 0.8531 0.4173 0.4703; 0.6489 0.9161 0.4684; 0.8222 0.7505 0.4663; 0.3507 0.4167 0.4662; 0.3248 0.7525 0.4661; 0.6750 0.2526 0.4648; 0.1784 0.2496 0.4639; 0.9122 0.9184 0.4209; 0.0998 0.7460 0.4191; 0.0887 0.4179 0.4190; 0.4131 0.9210 0.4178; 0.8999 0.2458 0.4175; 0.5874 0.4220 0.4174; 0.5839 0.0907 0.4153; 0.5940 0.7489 0.4149; 0.4169 0.5911 0.4149; 0.9285 0.5849 0.4148; 0.0711 0.0839 0.4144; 0.4073 0.2492 0.4140; 0.8392 0.7516 0.3691; 0.1532 0.9107 0.3690; 0.8470 0.4110 0.3677; 0.1611 0.2505 0.3675; 0.8364 0.0856 0.3661; 0.1639 0.5864 0.3660; 0.6539 0.5948 0.3619; 0.3466 0.0940 0.3617; 0.3351 0.7601 0.3594; 0.6360 0.9099 0.3583; 0.6645 0.2609 0.3582; 0.3648 0.4101 0.3569; 0.9324 0.5776 0.3191; 0.0678 0.0762 0.3187; 0.5697 0.0763 0.3149; 0.4307 0.5775 0.3146; 0.8717 0.9272 0.3075; 0.1288 0.4278 0.3066; 0.0595 0.7649 0.3066; 0.9405 0.2647 0.3053; 0.3277 0.9455 0.2975; 0.6724 0.4467 0.2969; 0.7530 0.7034 0.2715; 0.2465 0.2024 0.2705", "Al": "0.1426 0.6906 0.6978; 0.4922 0.4284 0.6921; 0.3830 0.2128 0.6888; 0.0274 0.8615 0.6829; 0.4777 0.6560 0.6785; 0.0278 0.1763 0.6713; 0.9887 0.4868 0.6691; 0.5204 0.9962 0.6663; 0.7883 0.0327 0.6424; 0.2702 0.8192 0.6325; 0.2478 0.0177 0.6316; 0.2537 0.5133 0.6289; 0.7322 0.8264 0.6283; 0.2415 0.3201 0.6250; 0.7492 0.4969 0.6243; 0.9910 0.6468 0.5805; 0.5040 0.1501 0.5770; 0.0041 0.8521 0.5749; 0.5026 0.3530 0.5745; 0.4994 0.6437 0.5736; 0.9901 0.3498 0.5730; 0.0066 0.1485 0.5727; 0.4950 0.8531 0.5697; 0.2458 0.6842 0.5264; 0.7464 0.9811 0.5251; 0.7494 0.1868 0.5250; 0.7517 0.6851 0.5243; 0.2494 0.9832 0.5236; 0.2554 0.1860 0.5213; 0.7495 0.4825 0.5210; 0.2521 0.4786 0.5204; 0.9998 0.5188 0.4710; 0.9984 0.0172 0.4704; 0.9930 0.8139 0.4701; 0.4991 0.3152 0.4682; 0.0081 0.3149 0.4677; 0.5006 0.8148 0.4675; 0.5009 0.0196 0.4674; 0.5000 0.5190 0.4666; 0.7551 0.1472 0.4226; 0.2465 0.6481 0.4224; 0.2438 0.8539 0.4214; 0.7555 0.3536 0.4198; 0.7556 0.6501 0.4175; 0.2445 0.1492 0.4166; 0.7394 0.8519 0.4120; 0.2615 0.3507 0.4103; 0.5139 0.1745 0.3654; 0.4871 0.6744 0.3653; 0.0099 0.6785 0.3637; 0.9963 0.9815 0.3630; 0.9900 0.1783 0.3624; 0.0044 0.4815 0.3624; 0.4619 0.9727 0.3523; 0.5383 0.4730 0.3518; 0.7278 0.0082 0.3257; 0.2723 0.5091 0.3252; 0.2195 0.8361 0.3190; 0.7806 0.3364 0.3178; 0.7547 0.5822 0.3017; 0.2455 0.0818 0.3014; 0.8659 0.7904 0.3014; 0.1344 0.2906 0.3002", "Y": "0.7232 0.2687 0.6583"}}, "run_times": ["a crystal's r²SCAN+rVV10 relaxation in VASP, with steps from PET-MAD (10 atoms): 409 s on 8 vCPUs (AMD EPYC).", "a search of the faces with the learned potential PET-MAD, 4 runs (80 to 160 atoms): 333 to 1,373 s each on 16 vCPUs (AMD EPYC, Intel Xeon).", "a film's r²SCAN+rVV10 relaxation in VASP, with steps from PET-MAD, 6 runs (80 atoms): 688 to 990 s each on 16 vCPUs (AMD EPYC, Intel Xeon).", "a film's r²SCAN+rVV10 relaxation in VASP, with steps from PET-MAD, 12 runs (160 atoms): 1,168 to 1,699 s each on 32 vCPUs (AMD EPYC, Intel Xeon).", "a search of the dopants' sites with the learned potential PET-MAD, 6 runs (160 atoms): 204 to 371 s each on 32 vCPUs (AMD EPYC, Intel Xeon).", "a film's single points in VASP, in r²SCAN+rVV10, r²SCAN, PBEsol and the LDA, with Bader's charges by critic2, 4 runs (160 atoms): 1,986 to 2,538 s each on 32 vCPUs (AMD EPYC, Intel Xeon).", "a crystal's single points in VASP, in r²SCAN+rVV10, r²SCAN, PBEsol and the LDA, with Bader's charges by critic2, 2 runs (10 to 20 atoms): 185 to 491 s each on 8 vCPUs (AMD EPYC).", "a crystal's r²SCAN+rVV10 relaxation in VASP, with steps from PET-MAD (40 atoms): 1,171 s on 32 vCPUs (AMD EPYC).", "a crystal's single points in VASP, in r²SCAN+rVV10, r²SCAN, PBEsol and the LDA, with Bader's charges by critic2 (40 atoms): 1,337 s on 32 vCPUs (AMD EPYC)."]}